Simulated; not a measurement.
{"formula": "Rh3SnTe5", "space_group": "P2/m", "property": "relaxed structure and formation energy", "method": {"name": "r²SCAN", "program": "dft", "known_error": "On compounds other than oxides and halides in our tests, it missed measured formation enthalpies by 0.06 eV per atom and volumes by 1.6% on average. Its competing phases and elements may have used any of our builds. Put on one zero, their energies agreed within 0.13 meV per atom in nine of ten, but about one magnetic run in fifty ended in another state."}, "notes": ["A learned potential took the relaxation's first steps, and DFT finished it. No distortion of lower symmetry was looked for, except any that an order of spins or orbitals brings, so the crystal may be unstable against one.", "The values with spin–orbit coupling rest on a further run, with no atom moved. All the others leave it out.", "The hull is built from a list of measured and predicted phases of these elements, in the same method. Most of those were relaxed by a learned potential and then loosely by DFT, which in a few left the potential's cell as it was.", "In our tests the cohesive energies of 22 transition metals missed by 0.4 eV per atom on average, and a compound carries its elements' errors in proportion.", "The states at the Fermi level are averaged over about 0.1 eV.", "A label such as Rh1 counts that element's sites, in the structure's order.", "The formation energy is relative to fcc Rh, grey Sn and trigonal Te.", "Our list of phases has no other structure of this formula, so none was compared."], "values": {"formation_energy_eV_per_atom": -0.484, "energy_above_hull_meV_per_atom": 5, "cohesive_energy_eV_per_atom": 3.92, "band_gap_eV": 0.0, "states_at_fermi_level_per_eV_per_atom": 0.37, "unenhanced_sommerfeld_coefficient_mJ_per_K2_per_mol_of_atoms": 0.88, "density_g_per_cm3": 8.32, "volume_Å3_per_atom": 23.63, "magnetic_order": "none", "formation_energy_with_spin_orbit_eV_per_atom": -0.475, "band_gap_with_spin_orbit_eV": 0.0, "states_at_fermi_level_with_spin_orbit_per_eV_per_atom": 0.38, "dimensions_of_bonding": 3, "is_polar": false, "nearest_neighbours_Å": {"Rh–Te": 2.6, "Rh–Sn": 2.68}, "neighbours": {"Rh1 and Rh2": "6 Te at 2.65 to 2.68 Å [RhTe₆ octahedron, angles 82 to 98°]", "Rh3": "5 Te (2 at 2.66 and 3 at 2.67 Å) and 1 Sn at 2.70 Å", "Rh4": "4 Te (2 at 2.60 and 2 at 2.69 Å) and 2 Sn at 2.68 Å [RhTe₄, with angles of 90, 91, 98 and 179°]", "Sn": "3 Rh (2 at 2.68 and 1 at 2.70 Å) and 1 Te at 2.89 Å [1 more Te at 3.52 Å]", "Te1": "3 Rh (1 at 2.65 and 2 at 2.69 Å) and 1 Sn at 2.89 Å", "Te2, Te4 and Te5": "3 Rh at 2.60 to 2.68 Å and 1 Te at 2.91 to 2.98 Å", "Te3": "3 Rh (1 at 2.60 and 2 at 2.66 Å) and 1 Te at 2.97 Å"}, "lowest_mixture_of_other_formulas": [{"formula": "RhTe2", "space_group": "C2/m", "share_of_atoms": 0.667, "formation_energy_eV_per_atom": -0.469, "structure_is_by_analogy": true}, {"formula": "RhSnTe", "space_group": "P2_1/c", "share_of_atoms": 0.333, "formation_energy_eV_per_atom": -0.528, "structure_is_from": "OQMD"}], "energy_above_that_mixture_meV_per_atom": 5}, "structure": {"cell": {"a": 5.421, "b": 4.053, "c": 19.363, "beta": 90.75}, "sites": [["Rh", "1a", 0, 0, 0], ["Rh", "1h", 0.5, 0.5, 0.5], ["Rh", "2m", 0.0047, 0, 0.6667], ["Rh", "2n", 0.4944, 0.5, 0.8347], ["Sn", "2m", 0.229, 0, 0.211], ["Te", "2m", 0.2065, 0, 0.8768], ["Te", "2m", 0.2203, 0, 0.5437], ["Te", "2n", 0.2769, 0.5, 0.7141], ["Te", "2n", 0.2819, 0.5, 0.0459], ["Te", "2n", 0.2808, 0.5, 0.375]], "relaxed_in": "r²SCAN", "before_relaxation": {"source": "a calculated one from the Alexandria database", "space_group": "P2/m", "cell": {"a": 5.439, "b": 4.082, "c": 19.466, "beta": 90.72}, "sites": [["Rh", "1a", 0, 0, 0], ["Rh", "1h", 0.5, 0.5, 0.5], ["Rh", "2m", 0.0047, 0, 0.6663], ["Rh", "2n", 0.4922, 0.5, 0.8351], ["Sn", "2m", 0.2296, 0, 0.2116], ["Te", "2m", 0.2069, 0, 0.8768], ["Te", "2m", 0.2212, 0, 0.5436], ["Te", "2n", 0.2756, 0.5, 0.714], ["Te", "2n", 0.2805, 0.5, 0.046], ["Te", "2n", 0.2799, 0.5, 0.3754]]}}, "notes_on_the_results": {"notes": ["Through their 6 Te, Rh1 and Rh2 each share edges with 2 Rh, and corners with 8 Rh (Rh–Te–Rh 121 to 124°). Through its 5 Te, Rh3 shares edges with 2 Rh, and corners with 6 Rh (Rh–Te–Rh 121 to 123°). Through its 4 Te, Rh4 shares corners with 8 Rh (Rh–Te–Rh 98 to 124°). That count leaves out Sn.", "The RhTe₂ in the mixture lies 37 meV per atom below a measured form, which is in space group Pa-3 (COD 4124648).", "The relaxed crystal is itself among the listed phases, one from Alexandria.", "No lower state came from starting with parallel or opposed spins."]}, "run_times": {"relaxation_and_ground_state": ["The learned potential PET-MAD, first guess at the structure, which DFT may not use (18 atoms): 15 s on 4 vCPUs (Intel Xeon).", "r²SCAN single point (18 atoms, 24 k-points, spin-polarised): 71 s on 4 vCPUs (Intel Xeon).", "r²SCAN single point, 12 runs: from 7 s (18 atoms, 84 k-points, light settings) to 87 s (36 atoms, 60 k-points, spin-polarised, light settings) on 16 vCPUs, summing to 5.4 min.", "r²SCAN relaxation (18 atoms, 96 k-points, 6 steps): 42 s on 16 vCPUs (Intel Xeon).", "r²SCAN single point with band energies (18 atoms, 100 k-points, bands at 167 k-points): 31 s on 16 vCPUs (AMD EPYC).", "r²SCAN single point with density of states (18 atoms, 50 k-points, 400-point k-mesh for the density of states): 23 s on 16 vCPUs (AMD EPYC).", "r²SCAN+SOC single point with density of states (18 atoms, 50 k-points, 400-point k-mesh for the density of states): 79 s on 16 vCPUs (Intel Xeon).", "Together these used 2.3 vCPU-hours."]}}